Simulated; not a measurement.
{"formula": "Ba2TbNbO6", "space_group": "I4/m", "property": "the electronic and static permittivities, Born charges and optical vibrations at Γ", "method": {"name": "the dielectric response, starting from the crystal as relaxed in B3LYP", "program": "our DFT code", "run_in": "B3LYP", "as_run": ["Our DFT code calculated the response to a field and the vibrations at Γ by perturbation theory in B3LYP, for the relaxed crystal. The force constants come from a coarser k-mesh than usual, and are corrected by the change that r²SCAN shows between the two."], "by_quantity": ["birefringence: B3LYP, of the electrons alone, at long wavelengths; in size", "refractive index: B3LYP, of the electrons alone, at long wavelengths"], "in_general": "Perturbation theory gives the electronic permittivity and, except in most magnets, the Born charges. Where it can't take the ground state's functional, another stands in. Harmonic vibrations give the ions' part. Against measurements, r²SCAN's electronic permittivity was typically 5% off (HSE06's 2%), at worst 31% high or 66% low, and the top frequency 3%. Across 120 crystals, r²SCAN's static permittivity was typically 4% off below 20, and 21% above. Our DFT code gives the electrons' response and force constants. A repeat uses VASP. Our own scripts take slopes where runs give only forces or Berry phases, impose symmetry and sum rules, find the modes, and apply Gonze and Lee's formulas.", "caveats": ["Our PAW files hold the 4f electrons of Tb in the core, as those of a trivalent ion, so its 4f moments and levels are left out unless a method treats that shell by name."]}, "notes": ["Our DFT code calculated the response to a field and the vibrations at Γ by perturbation theory in B3LYP, for the relaxed crystal. The force constants come from a coarser k-mesh than usual, and are corrected by the change that r²SCAN shows between the two."], "caution": "Some of these results are doubtful; see the notes after them.", "values": {"electronic_permittivity": 4.19, "static_permittivity": 49.0, "refractive_index": 2.047, "birefringence": 0.012, "lowest_optical_vibration_at_Γ_in_cm⁻¹": -14, "highest_vibration_at_Γ_without_the_longitudinal_shift_in_cm⁻¹": 785, "highest_vibration_at_Γ_with_the_longitudinal_shift_in_cm⁻¹": 785}, "structure": {"cell": {"a": 6.023, "c": 8.577}, "sites": [["Ba", "4d", 0, 0.5, 0.25], ["Tb", "2a", 0, 0, 0], ["Nb", "2b", 0, 0, 0.5], ["O", "4e", 0, 0, 0.2658], ["O", "8h", 0.2358, 0.2968, 0]], "relaxed_in": "B3LYP", "starting_structure": "a measured one from the Crystallography Open Database"}, "notes_on_the_results": {"notes": ["Electronic permittivity ε∞, with the ions held: 4.18 in the plane of a and b and 4.22 along c, with a mean of 4.19. Well below the gap and above the vibrations, the mean gives a refractive index of 2.047, and the birefringence is 0.012, with the higher index for a field along c.", "Born charges in e, as means over directions: Ba +2.69, Tb +4.77, Nb +6.81, O1 −2.82 (principal values −4.65, −1.91 and −1.91), O2 −2.83 (principal values −4.61, −1.96 and −1.91).", "Static permittivity, with the ions free and the cell held: 51.4 in the plane of a and b and 44.3 along c, with a mean of 49.0. Of the 44.8 that the ions add to the mean, 17.0 comes from the vibration at 93 cm⁻¹ (kinetic energy 50% Ba and 34% O), 10.4 from that at 159 cm⁻¹ (56% Tb and 38% O) and 5.95 from that at 165 cm⁻¹ (55% Tb and 43% O). No mean frequency of the polar vibrations is given, since the lowest vibration came out imaginary.", "Optical vibrations at Γ, without the longitudinal shift, run from 14i to 785 cm⁻¹, and number 27. The lowest one's kinetic energy is 97% O, and the highest one's 100% O. With the field that a long polar wave brings, the polar vibrations reach 678 cm⁻¹ at most, so the highest frequency is still the 785 of one that isn't polar.", "The lowest frequency is too near zero to tell whether the crystal would distort, since for such a vibration a real one under 31 cm⁻¹ can't be told from an imaginary one.", "By site, the lowest vibration's kinetic energy is 51% O1 and 45% O2."], "on_the_method": {"caveats": ["No mean frequency of the polar vibrations is given, since the lowest vibration came out imaginary.", "The lowest frequency is too near zero to tell whether the crystal would distort, since for such a vibration a real one under 31 cm⁻¹ can't be told from an imaginary one."]}}, "run_times": {"this_calculation": ["Our DFT code, B3LYP DFPT Γ-point phonons with their ground state (10 atoms, 3×3×3 k-mesh): 3.0 min on 16 vCPUs (AMD EPYC).", "Our DFT code, r²SCAN DFPT Γ-point phonons with their ground state (10 atoms, 3×3×3 k-mesh): 90 s on 4 vCPUs (AMD EPYC).", "Our DFT code, r²SCAN DFPT Γ-point phonons with their ground state (10 atoms, 4×4×4 k-mesh): 1.7 min on 16 vCPUs (Intel Xeon).", "Our DFT code, B3LYP single point (10 atoms, 16 k-points): 11 s on 16 vCPUs (Intel Xeon).", "Our DFT code, B3LYP DFPT permittivity and Born charges with their ground state, 2 runs (10 atoms): 51 s (16 k-points) and 2.5 min (4×4×4 k-mesh) on 16 vCPUs (AMD EPYC).", "Together these used 2.3 vCPU-hours."]}}